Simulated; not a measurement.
{"formula": "Sr2MgIr2Ga", "space_group": "Ibam", "property": "Bader charges", "method": {"name": "r²SCAN, with Bader's analysis of the density", "program": "our DFT code", "known_error": "In our tests on over 100 crystals, our DFT code's and VASP's mean charges of an element differed by 0.01 e in the median, and by about 0.3 e at most, in perchlorates, where our DFT code's match a calculation with all the electrons."}, "notes": ["A Bader charge is not an oxidation state: in a salt it's usually smaller, and in an alloy it also counts how the atoms share the space.", "Our own script averages the atoms' charges, and gives any maximum of the density on a bond between two like atoms of a non-metal or metalloid to those atoms.", "Electrons between the atoms, as in an electride, count as an atom's unless the density has a maximum there.", "The values leave out spin–orbit coupling."], "structure": {"cell": {"a": 6.099, "b": 14.653, "c": 6.186}, "sites": [["Sr", "8j", 0.2494, 0.328, 0], ["Mg", "4a", 0, 0, 0.25], ["Ir", "8j", 0.2299, 0.5976, 0], ["Ga", "4b", 0.5, 0, 0.25]], "relaxed_in": "r²SCAN", "starting_structure": "a calculated one from the Alexandria database"}, "values": {"mean_charges_e": {"Sr": 1.28, "Mg": 1.51, "Ir": -2.25, "Ga": 0.42}, "mean_basin_volumes_Å3": {"Sr": 20.6, "Mg": 6.3, "Ir": 38.0, "Ga": 14.7}}, "ground_state": {"method": "r²SCAN", "program": "our DFT code", "energy_above_hull_meV_per_atom": 51, "magnetic_order": "none"}, "run_times": {"this_property": ["Our DFT code, r²SCAN single point with Bader charges (12 atoms, 320 k-points): 16 s on 16 vCPUs (AMD EPYC)."]}}